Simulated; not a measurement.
{"formula": "LaAuGa4", "space_group": "P2_1/m", "property": "Bader charges", "method": {"name": "r²SCAN, with Bader's analysis of the density", "program": "our DFT code", "known_error": "In our tests on over 100 crystals, our DFT code's and VASP's mean charges of an element differed by 0.01 e in the median, and by about 0.3 e at most, in perchlorates, where our DFT code's match a calculation with all the electrons."}, "notes": ["Sites are numbered by element in the order of the structure's list, and are given only where an element's atoms differ by 0.05 e or more.", "A Bader charge is not an oxidation state: in a salt it's usually smaller, and in an alloy it also counts how the atoms share the space.", "Our own script averages the atoms' charges, and gives any maximum of the density on a bond between two like atoms of a non-metal or metalloid to those atoms.", "Electrons between the atoms, as in an electride, count as an atom's unless the density has a maximum there.", "The values leave out spin–orbit coupling."], "values": {"mean_charges_e": {"La": 1.42, "Au": -1.24, "Ga": -0.05}, "charges_of_unlike_sites_e": {"Ga1": -0.31, "Ga2": -0.09, "Ga3": 0.11}, "mean_basin_volumes_Å3": {"La": 22.3, "Au": 23.9, "Ga": 18.7}}, "structure": {"cell": {"a": 4.375, "b": 6.814, "c": 8.4, "beta": 105.21}, "sites": [["La", "2e", 0.3854, 0.25, 0.7702], ["Au", "2e", 0.7205, 0.25, 0.4428], ["Ga", "2a", 0, 0, 0], ["Ga", "2e", 0.5621, 0.25, 0.131], ["Ga", "4f", 0.1755, 0.0504, 0.3525]], "relaxed_in": "r²SCAN", "starting_structure": "a calculated one from the Alexandria database"}, "ground_state": {"method": "r²SCAN", "program": "our DFT code", "energy_above_hull_meV_per_atom": 109, "magnetic_order": "none"}, "notes_on_the_results": {"notes": ["The remaining notes are on the crystal's structure and ground state.", "The crystal's structure is within 0.1 Å of space group Cmcm."]}, "run_times": {"this_property": ["Our DFT code, r²SCAN single point with Bader charges (12 atoms, 396 k-points): 25 s on 16 vCPUs (Intel Xeon)."]}}